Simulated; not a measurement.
{"formula": "CuGaO2", "space_group": "R-3m", "property": "the optical frequencies, with the atoms that move in each", "method": {"name": "lattice dynamics at Γ, starting from the crystal as relaxed in BLYP", "program": "our DFT code", "run_in": "BLYP", "as_run": ["Our DFT code calculated the vibrations at Γ by perturbation theory in BLYP, for the relaxed crystal."], "in_general": "The harmonic frequencies at the zone centre of the primitive cell are calculated in the ground state's own method and magnetic order, for a metal or an insulator. They leave out the longitudinal shift, anharmonicity and the rest of the zone, so they can't show that a crystal is stable. Against 15 or more crystals' measurements, r²SCAN's and HSE06's highest frequency was typically 2 or 3% off, more if soft. Our DFT code gives the force constants, or VASP the forces on displaced atoms, from which our own scripts take them. The scripts impose the crystal's symmetry and the acoustic sum rule, and find the modes."}, "notes": ["Our DFT code calculated the vibrations at Γ by perturbation theory in BLYP, for the relaxed crystal."], "values": {"lowest_optical_vibration_at_Γ_in_cm⁻¹": 128, "highest_vibration_at_Γ_without_the_longitudinal_shift_in_cm⁻¹": 655}, "structure": {"cell": {"a": 3.061, "c": 17.428}, "sites": [["Cu", "3a", 0, 0, 0], ["Ga", "3b", 0, 0, 0.5], ["O", "6c", 0, 0, 0.1082]], "relaxed_in": "BLYP", "starting_structure": "a calculated one from the Materials Project"}, "notes_on_the_results": {"notes": ["Optical vibrations at Γ in cm⁻¹, each with the element that has the largest share of its kinetic energy: 128 (×2, 59% Cu), 321 (52% Ga), 333 (×2, 100% O), 338 (×2, 78% O), 561 (80% O), 655 (100% O). In a polar crystal these are the transverse frequencies.", "Each element's frequency in cm⁻¹, if one of its atoms moved in every primitive cell, all in step, with the other atoms held, as a root mean square over sites and directions: Cu 200, Ga 207 and O 425. That leaves out the forces between an atom and its own copies, the nearest 3.1 Å away, so an atom that moved alone could be far faster. The root mean square of all the frequencies at Γ, with the three acoustic ones as zero, is 333 cm⁻¹."]}, "run_times": {"this_calculation": ["Our DFT code, BLYP DFPT Γ-point phonons with their ground state (4 atoms, 500 k-points): 1.7 min on 4 vCPUs (Intel Xeon)."]}}